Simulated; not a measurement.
{"material": "Be₄B on Si(111)", "family": "metallic compounds on silicon and germanium", "design": {"semiconductor": "Si", "face": "(111)", "contact": "Be4B"}, "name": "Be₄B on Si(111)", "semiconductor": "Si", "semiconductor_face": "(111)", "contact": "Be4B", "contact_structure": "relaxed from COD 1511458", "contact_space_group": "P4/nmm", "spin": "none, so any magnetic order is left out", "terminating_element": null, "segregated_element": null, "method": "Periodic cells of alternating semiconductor and contact, each with two interfaces and its own orientation of the contact, which takes the strain. The learned potential PET-MAD chose each cell's endings and arrangement. Our DFT code then relaxed all but the semiconductor's middle in r²SCAN (PAW, 480 eV). A barrier joins r²SCAN's Fermi level to the bulk's HSE06 band edges through the electrostatic potential in that middle, with spin–orbit coupling in the valence edge. It and the interface energy are means of the cell's two interfaces. The interface energy is against the bulk semiconductor and the strained contact, whose strain energy is the learned potential's, at the chemical potentials given, which are in the middle of any range that is left free, and against the pure element for any added atoms. That with no reservoir has each cell at the potentials that favour it least, of those that the two crystals allow. A relaxation has settled once its forces are under 0.12 eV/Å and the next step promises under 0.03 eV, or once they are under 0.35 eV/Å and two steps have gained under 0.03 eV.", "check_against_measurements": {"summary": "This method failed its comparison with measurements on such contacts. Against published barriers of 12 compound contacts on Si and Ge, half of them sputtered nitrides and most with one reading, it was 0.30 eV off (root mean square). The difference between two contacts was 0.36 eV off, which is worse than the 0.26 eV of predicting none, and had the right sign in only 7 of 18 pairs that differ by 0.2 eV or more. Three of the nitrides, including the worst miss, had an amorphous layer at the interface, which the calculation lacks, but it fails without them too. SiGe and interface energies are unchecked. So these values are this method's, and aren't known to be a real contact's.", "properties": {}}, "notes": ["every interface is clean and at 0 K; the search lets the outer 3 to 4 Å of each crystal mix, which for a reactive metal can take up most or all of the contact, as that may be only 11 Å thick", "the search is short and can miss the lowest arrangement, and the barriers have no image lowering or band bending", "the k-mesh is shifted to leave out the zone's centre, so states at a band's very edge aren't sampled; a negative barrier means that the Fermi level lies in the band, and its size is rough", "VASP supplied the band edges' small steps from the k-mesh to the true extrema, and the spin–orbit shift"], "electron_barrier_eV": 0.37, "hole_barrier_eV": 0.75, "hse06_band_gap_eV": 1.12, "interface_energy_J_per_m2": 1.27, "interface_energy_with_no_reservoir_J_per_m2": 1.29, "values_are": "means over the cells", "cells_without_a_result": 0, "barrier_standard_error_eV": 0.1, "barrier_standard_error_is": "from the 0.14 eV by which such a contact's cells usually scatter", "chemical_potentials_against_the_elements_eV": {"Si": 0.0, "Be": -0.01, "B": -0.04}, "cells": [{"contact_face": "(001)", "contact_strains_percent": [0.5, -0.6], "area_angstrom2": 89.7, "formula": "B32Be112Si112", "electron_barrier_eV": 0.4, "hole_barrier_eV": 0.72, "interface_energy_J_per_m2": 1.33, "k_mesh": [4, 2, 1], "largest_force_eV_per_angstrom": 0.064, "relaxation_settled": true, "thickest_mixed_layer_angstrom": 0.0, "contact_atoms": 144, "contact_atoms_over_3.6_angstrom_from_the_semiconductors": 96, "structure_from_the_learned_potential": {"lattice_angstrom": [[0.0, 6.662, 0.0], [-13.463, -3.331, 0.0], [3.578, 0.47, 38.367]], "species": ["Be", "Be", "Be", "Be", "Be", "Be", "Be", "Be", "Be", "Be", "Be", "Be", "Be", "Be", "Be", "Be", "B", "B", "B", "B", "B", "B", "B", "B", "Be", "Be", "Be", "Be", "Be", "Be", "Be", "Be", "Be", "Be", "Be", "Be", "Be", "Be", "Be", "Be", "Si", "Si", "Si", "Si", "Si", "Si", "Si", "Si", "Si", "Si", "Si", "Si", "Si", "Si", "Si", "Si", "Si", "Si", "Si", "Si", "Si", "Si", "Si", "Si", "Si", "Si", "Si", "Si", "Si", "Si", "Si", "Si", "Si", "Si", "Si", "Si", "Si", "Si", "Si", "Si", "Si", "Si", "Si", "Si", "Si", "Si", "Si", "Si", "Si", "Si", "Si", "Si", "Si", "Si", "Si", "Si", "Si", "Si", "Si", "Si", "Si", "Si", "Si", "Si", "Si", "Si", "Si", "Si", "Si", "Si", "Si", "Si", "Si", "Si", "Si", "Si", "Si", "Si", "Si", "Si", "Si", "Si", "Si", "Si", "Si", "Si", "Si", "Si", "Si", "Si", "Si", "Si", "Si", "Si", "Si", "Si", "Si", "Si", "Si", "Si", "Si", "Si", "Si", "Si", "Si", "Si", "Si", "Si", "Si", "Si", "Si", "Si", "Be", "Be", "Be", "Be", "Be", "Be", "Be", "Be", "Be", "Be", "Be", "Be", "Be", "Be", "Be", "Be", "B", "B", "B", "B", "B", "B", "B", "B", "Be", "Be", "Be", "Be", "Be", "Be", "Be", "Be", "Be", "Be", "Be", "Be", "Be", "Be", "Be", "Be", "B", "B", "B", "B", "B", "B", "B", "B", "Be", "Be", "Be", "Be", "Be", "Be", "Be", "Be", "Be", "Be", "Be", "Be", "Be", "Be", "Be", "Be", "Be", "Be", "Be", "Be", "Be", "Be", "Be", "Be", "Be", "Be", "Be", "Be", "Be", "Be", "Be", "Be", "Be", "Be", "Be", "Be", "Be", "Be", "Be", "Be", "Be", "Be", "Be", "Be", "Be", "Be", "Be", "Be", "B", "B", "B", "B", "B", "B", "B", "B"], "cartesian_positions_angstrom": [[-11.753, -2.768, -15.694], [-1.65, 0.58, -15.686], [-8.387, 3.913, -15.66], [-6.697, 2.265, -15.657], [-5.019, 0.578, -15.658], [-6.711, -1.066, -15.654], [-10.072, 2.259, -15.664], [-10.067, -1.064, -15.65], [-13.427, -1.066, -15.648], [-3.348, 2.266, -15.648], [-13.442, 2.258, -15.666], [-3.323, 5.591, -15.658], [-1.649, 3.944, -15.654], [-11.755, 0.627, -15.653], [-5.019, 3.949, -15.642], [-8.386, 0.614, -15.642], [-13.432, -2.76, -14.5], [-10.076, 3.916, -14.486], [-3.329, 0.584, -14.482], [-6.711, 3.932, -14.459], [-6.694, 0.605, -14.46], [-13.433, 0.624, -14.462], [-10.067, 0.617, -14.453], [-3.338, 3.949, -14.45], [-13.464, -1.081, -13.552], [-10.053, -1.068, -13.546], [-3.317, 2.263, -13.545], [-6.543, -1.055, -13.546], [-11.766, -2.7, -13.554], [-6.854, 2.275, -13.543], [-1.641, 0.506, -13.545], [-10.158, 2.28, -13.506], [-3.337, 5.612, -13.492], [-8.418, 3.995, -13.481], [-4.99, 0.711, -13.481], [-13.362, 2.276, -13.478], [-1.647, 4.034, -13.469], [-11.759, 0.596, -13.456], [-5.028, 3.868, -13.435], [-8.382, 0.576, -13.438], [-11.573, 2.2, -11.539], [-1.877, 5.547, -11.533], [-7.771, 2.195, -11.477], [-5.668, -1.139, -11.47], [-3.922, 2.206, -11.42], [-9.526, -1.124, -11.41], [-13.447, -1.121, -11.382], [-1.94, 3.317, -10.626], [-9.644, 3.318, -10.624], [-3.804, -0.01, -10.614], [-13.452, 3.323, -10.614], [-11.501, -0.017, -10.608], [-7.624, -0.019, -10.605], [-5.819, 3.312, -10.602], [-9.624, 3.319, -8.253], [-1.929, 3.352, -8.252], [-13.457, 3.315, -8.247], [-3.824, -0.009, -8.246], [-11.522, 0.016, -8.241], [-7.666, 0.006, -8.24], [-5.784, 3.334, -8.238], [-1.911, 1.119, -7.472], [-11.537, -2.219, -7.471], [-7.702, 4.443, -7.465], [-5.749, 1.111, -7.461], [-3.852, 4.44, -7.457], [-13.458, 1.105, -7.457], [-9.599, 1.108, -7.456], [-7.693, 4.442, -5.104], [-3.846, 4.442, -5.104], [-5.77, 1.11, -5.104], [0.0, 4.442, -5.104], [-1.923, 1.11, -5.104], [-9.616, 1.11, -5.104], [-11.539, -2.221, -5.104], [-5.77, -1.11, -4.318], [-1.923, 5.552, -4.318], [-3.846, 2.221, -4.318], [-11.539, 2.221, -4.318], [0.0, 2.221, -4.318], [-7.693, 2.221, -4.318], [-9.616, -1.11, -4.318], [-5.77, -1.11, -1.963], [-1.923, 5.552, -1.963], [-3.846, 2.221, -1.963], [-11.539, 2.221, -1.963], [0.0, 2.221, -1.963], [-7.693, 2.221, -1.963], [-9.616, -1.11, -1.963], [-3.846, 0.0, -1.178], [0.0, 6.662, -1.178], [-1.923, 3.331, -1.178], [-9.616, 3.331, -1.178], [-11.539, 0.0, -1.178], [-5.77, 3.331, -1.178], [-7.693, 0.0, -1.178], [-3.846, 0.0, 1.178], [0.0, 6.662, 1.178], [-1.923, 3.331, 1.178], [-9.616, 3.331, 1.178], [-11.539, 0.0, 1.178], [-5.77, 3.331, 1.178], [-7.693, 0.0, 1.178], [-1.923, 1.11, 1.963], [-11.539, -2.221, 1.963], [0.0, 4.442, 1.963], [-7.693, 4.442, 1.963], [-9.616, 1.11, 1.963], [-3.846, 4.442, 1.963], [-5.77, 1.11, 1.963], [-1.923, 1.11, 4.318], [-11.539, -2.221, 4.318], [0.0, 4.442, 4.318], [-7.693, 4.442, 4.318], [-9.616, 1.11, 4.318], [-3.846, 4.442, 4.318], [-5.77, 1.11, 4.318], [0.0, 2.221, 5.104], [-9.616, -1.11, 5.104], [-11.539, 2.221, 5.104], [-5.77, -1.11, 5.104], [-7.693, 2.221, 5.104], [-1.923, 5.552, 5.104], [-3.846, 2.221, 5.104], [-7.686, 2.217, 7.456], [-1.94, 5.547, 7.456], [-11.547, 2.224, 7.456], [-3.838, 2.214, 7.461], [-5.792, -1.115, 7.464], [-13.461, -1.122, 7.472], [-9.629, -1.12, 7.472], [-3.872, -0.009, 8.237], [-5.756, 3.322, 8.238], [-11.545, 0.015, 8.245], [-9.61, 3.308, 8.242], [-1.915, 3.334, 8.245], [-0.02, 6.639, 8.25], [-7.717, 0.006, 8.251], [-3.918, 0.018, 10.601], [-5.722, 3.348, 10.603], [-11.553, 0.009, 10.613], [-9.598, 3.347, 10.609], [-1.904, 3.342, 10.614], [-7.742, 0.01, 10.623], [-0.038, 0.015, 10.622], [-11.547, -2.21, 11.381], [-7.624, 4.452, 11.411], [-2.02, 1.125, 11.417], [-3.771, 4.469, 11.469], [-5.87, 1.133, 11.475], [-13.441, 1.118, 11.531], [-9.674, 1.129, 11.538], [-3.125, -0.53, 13.43], [-6.488, 2.776, 13.434], [-9.864, 2.746, 13.454], [-13.211, 2.638, 13.465], [-11.465, 1.06, 13.481], [-6.515, -0.663, 13.477], [-3.094, 2.632, 13.482], [-1.431, 4.387, 13.492], [-8.266, 1.058, 13.509], [-9.865, -0.632, 13.552], [-13.204, -0.51, 13.55], [-4.643, 4.394, 13.546], [-8.16, 4.405, 13.546], [-4.964, 1.063, 13.545], [-1.423, 1.071, 13.545], [-11.564, -2.246, 13.552], [-1.439, 6.046, 14.451], [-8.171, 2.718, 14.454], [-11.536, 2.709, 14.463], [-4.798, 2.732, 14.459], [-4.81, -0.596, 14.46], [-1.431, 2.749, 14.483], [-8.176, -0.582, 14.486], [-11.534, -0.569, 14.502], [-3.12, -0.615, 15.64], [-6.49, 2.719, 15.643], [-9.859, 2.707, 15.654], [-13.214, 2.72, 15.654], [-1.425, 4.404, 15.658], [-11.544, 1.075, 15.667], [-11.529, -2.264, 15.65], [-1.448, 1.066, 15.649], [-8.174, 1.075, 15.664], [-8.169, 4.397, 15.651], [-6.489, -0.579, 15.658], [-4.813, 4.4, 15.655], [-4.796, 1.069, 15.656], [-3.122, 2.756, 15.661], [-13.217, -0.578, 15.69], [-9.857, -0.561, 15.693], [-3.122, 1.068, 16.872], [-6.487, 1.07, 16.887], [-9.853, 1.071, 16.908], [-13.219, 1.07, 16.906], [-3.12, 4.401, 16.887], [-6.485, 4.399, 16.872], [-9.852, -2.264, 16.872], [-13.219, -2.265, 16.87], [-3.12, 2.734, 17.808], [-6.485, 2.734, 17.806], [-9.851, 2.735, 17.814], [-13.218, 2.735, 17.812], [-3.12, -0.596, 17.802], [-6.485, -0.596, 17.803], [-9.851, -0.597, 17.816], [-13.219, -0.598, 17.816], [-1.44, 1.068, 17.799], [-4.802, 1.069, 17.804], [-8.167, 1.069, 17.818], [-11.538, 1.068, 17.824], [-1.442, 4.399, 17.815], [-4.806, 4.399, 17.805], [-8.17, 4.399, 17.8], [-11.537, -2.263, 17.801], [-3.12, 1.068, 19.047], [-6.482, 1.066, 19.046], [-9.851, 1.067, 19.05], [-13.223, 1.069, 19.052], [-3.125, 4.403, 19.049], [-6.486, 4.404, 19.044], [-9.854, -2.259, 19.045], [-13.221, -2.261, 19.047], [-1.44, 2.732, 19.32], [-4.801, 2.733, 19.316], [-8.166, 2.734, 19.313], [-11.54, 2.737, 19.316], [-1.445, 6.068, 19.318], [-4.806, -0.596, 19.318], [-8.168, -0.598, 19.318], [-11.537, -0.6, 19.322], [-1.441, 1.068, 20.562], [-4.805, 1.068, 20.561], [-8.168, 1.067, 20.552], [-11.536, 1.067, 20.552], [-1.439, 4.4, 20.56], [-4.804, 4.4, 20.557], [-8.168, 4.399, 20.547], [-11.536, -2.263, 20.553], [-3.122, 2.733, 20.56], [-6.485, 2.732, 20.546], [-9.854, 2.731, 20.542], [-13.223, 2.732, 20.551], [-3.125, -0.6, 20.56], [-6.487, -0.599, 20.566], [-9.853, -0.599, 20.565], [-13.222, -0.598, 20.566], [-1.443, 2.734, 21.495], [-4.807, 2.733, 21.478], [-8.17, 2.73, 21.458], [-11.537, 2.731, 21.462], [-1.44, 6.064, 21.481], [-4.804, -0.597, 21.496], [-8.17, -0.596, 21.497], [-11.538, -0.596, 21.499]]}, "structure_relaxed_in_r2scan": {"lattice_angstrom": [[0.0, 6.662, 0.0], [-13.463, -3.331, 0.0], [3.576, 0.475, 38.405]], "species": ["Be", "Be", "Be", "Be", "Be", "Be", "Be", "Be", "Be", "Be", "Be", "Be", "Be", "Be", "Be", "Be", "B", "B", "B", "B", "B", "B", "B", "B", "Be", "Be", "Be", "Be", "Be", "Be", "Be", "Be", "Be", "Be", "Be", "Be", "Be", "Be", "Be", "Be", "Si", "Si", "Si", "Si", "Si", "Si", "Si", "Si", "Si", "Si", "Si", "Si", "Si", "Si", "Si", "Si", "Si", "Si", "Si", "Si", "Si", "Si", "Si", "Si", "Si", "Si", "Si", "Si", "Si", "Si", "Si", "Si", "Si", "Si", "Si", "Si", "Si", "Si", "Si", "Si", "Si", "Si", "Si", "Si", "Si", "Si", "Si", "Si", "Si", "Si", "Si", "Si", "Si", "Si", "Si", "Si", "Si", "Si", "Si", "Si", "Si", "Si", "Si", "Si", "Si", "Si", "Si", "Si", "Si", "Si", "Si", "Si", "Si", "Si", "Si", "Si", "Si", "Si", "Si", "Si", "Si", "Si", "Si", "Si", "Si", "Si", "Si", "Si", "Si", "Si", "Si", "Si", "Si", "Si", "Si", "Si", "Si", "Si", "Si", "Si", "Si", "Si", "Si", "Si", "Si", "Si", "Si", "Si", "Si", "Si", "Si", "Si", "Be", "Be", "Be", "Be", "Be", "Be", "Be", "Be", "Be", "Be", "Be", "Be", "Be", "Be", "Be", "Be", "B", "B", "B", "B", "B", "B", "B", "B", "Be", "Be", "Be", "Be", "Be", "Be", "Be", "Be", "Be", "Be", "Be", "Be", "Be", "Be", "Be", "Be", "B", "B", "B", "B", "B", "B", "B", "B", "Be", "Be", "Be", "Be", "Be", "Be", "Be", "Be", "Be", "Be", "Be", "Be", "Be", "Be", "Be", "Be", "Be", "Be", "Be", "Be", "Be", "Be", "Be", "Be", "Be", "Be", "Be", "Be", "Be", "Be", "Be", "Be", "Be", "Be", "Be", "Be", "Be", "Be", "Be", "Be", "Be", "Be", "Be", "Be", "Be", "Be", "Be", "Be", "B", "B", "B", "B", "B", "B", "B", "B"], "cartesian_positions_angstrom": [[-11.746, -2.774, -15.695], [-1.641, 0.575, -15.695], [-8.386, 3.907, -15.701], [-6.704, 2.261, -15.666], [-5.002, 0.578, -15.691], [-6.694, -1.07, -15.663], [-10.05, 2.253, -15.68], [-10.054, -1.068, -15.647], [-13.42, -1.066, -15.638], [-3.339, 2.265, -15.648], [-13.438, 2.255, -15.672], [-3.324, 5.591, -15.673], [-1.643, 3.951, -15.67], [-11.746, 0.628, -15.664], [-5.004, 3.942, -15.674], [-8.388, 0.611, -15.683], [-13.422, -2.757, -14.515], [-10.069, 3.908, -14.508], [-3.318, 0.583, -14.504], [-6.704, 3.929, -14.481], [-6.684, 0.605, -14.478], [-13.424, 0.621, -14.49], [-10.057, 0.616, -14.487], [-3.332, 3.95, -14.481], [-13.448, -1.075, -13.526], [-10.054, -1.072, -13.536], [-3.306, 2.264, -13.537], [-6.604, -1.057, -13.555], [-11.758, -2.628, -13.581], [-6.796, 2.276, -13.552], [-1.621, 0.616, -13.572], [-10.21, 2.275, -13.549], [-3.234, 5.609, -13.537], [-8.41, 3.974, -13.56], [-4.977, 0.683, -13.55], [-13.357, 2.274, -13.526], [-1.637, 3.956, -13.518], [-11.75, 0.536, -13.515], [-5.018, 3.924, -13.507], [-8.379, 0.61, -13.517], [-11.589, 2.177, -11.543], [-1.877, 5.518, -11.538], [-7.785, 2.174, -11.484], [-5.689, -1.163, -11.471], [-3.886, 2.184, -11.4], [-9.61, -1.142, -11.386], [-13.469, -1.13, -11.346], [-1.936, 3.299, -10.575], [-9.667, 3.297, -10.622], [-3.809, -0.039, -10.617], [-13.464, 3.308, -10.618], [-11.545, -0.031, -10.555], [-7.675, -0.057, -10.62], [-5.808, 3.274, -10.617], [-9.637, 3.32, -8.258], [-1.936, 3.364, -8.222], [-13.463, 3.316, -8.255], [-3.829, -0.008, -8.254], [-11.535, 0.034, -8.21], [-7.673, 0.005, -8.252], [-5.793, 3.334, -8.249], [-1.916, 1.12, -7.473], [-11.549, -2.213, -7.472], [-7.711, 4.44, -7.471], [-5.756, 1.109, -7.468], [-3.866, 4.443, -7.454], [-13.468, 1.115, -7.44], [-9.6, 1.112, -7.453], [-7.693, 4.442, -5.104], [-3.846, 4.442, -5.104], [-5.77, 1.11, -5.104], [0.0, 4.442, -5.104], [-1.923, 1.11, -5.104], [-9.616, 1.11, -5.104], [-11.539, -2.221, -5.104], [-5.77, -1.11, -4.318], [-1.923, 5.552, -4.318], [-3.846, 2.221, -4.318], [-11.539, 2.221, -4.318], [0.0, 2.221, -4.318], [-7.693, 2.221, -4.318], [-9.616, -1.11, -4.318], [-5.77, -1.11, -1.963], [-1.923, 5.552, -1.963], [-3.846, 2.221, -1.963], [-11.539, 2.221, -1.963], [0.0, 2.221, -1.963], [-7.693, 2.221, -1.963], [-9.616, -1.11, -1.963], [-3.846, 0.0, -1.178], [0.0, 6.662, -1.178], [-1.923, 3.331, -1.178], [-9.616, 3.331, -1.178], [-11.539, 0.0, -1.178], [-5.77, 3.331, -1.178], [-7.693, 0.0, -1.178], [-3.846, 0.0, 1.178], [0.0, 6.662, 1.178], [-1.923, 3.331, 1.178], [-9.616, 3.331, 1.178], [-11.539, 0.0, 1.178], [-5.77, 3.331, 1.178], [-7.693, 0.0, 1.178], [-1.923, 1.11, 1.963], [-11.539, -2.221, 1.963], [0.0, 4.442, 1.963], [-7.693, 4.442, 1.963], [-9.616, 1.11, 1.963], [-3.846, 4.442, 1.963], [-5.77, 1.11, 1.963], [-1.923, 1.11, 4.318], [-11.539, -2.221, 4.318], [0.0, 4.442, 4.318], [-7.693, 4.442, 4.318], [-9.616, 1.11, 4.318], [-3.846, 4.442, 4.318], [-5.77, 1.11, 4.318], [0.0, 2.221, 5.104], [-9.616, -1.11, 5.104], [-11.539, 2.221, 5.104], [-5.77, -1.11, 5.104], [-7.693, 2.221, 5.104], [-1.923, 5.552, 5.104], [-3.846, 2.221, 5.104], [-7.676, 2.219, 7.45], [-1.943, 5.551, 7.453], [-11.541, 2.214, 7.437], [-3.831, 2.219, 7.468], [-5.787, -1.112, 7.469], [-13.456, -1.12, 7.47], [-9.625, -1.12, 7.47], [-3.872, -0.007, 8.252], [-5.748, 3.323, 8.248], [-11.541, 0.013, 8.249], [-9.61, 3.297, 8.209], [-1.906, 3.341, 8.251], [-0.009, 6.628, 8.212], [-7.713, 0.009, 8.251], [-3.873, 0.055, 10.621], [-5.743, 3.386, 10.615], [-11.538, 0.019, 10.608], [-9.612, 3.36, 10.553], [-1.876, 3.368, 10.613], [-7.74, 0.035, 10.612], [0.001, 0.03, 10.559], [-11.534, -2.203, 11.338], [-7.673, 4.474, 11.38], [-1.94, 1.145, 11.384], [-3.759, 4.484, 11.471], [-5.859, 1.156, 11.472], [-13.412, 1.148, 11.534], [-9.665, 1.15, 11.533], [-3.125, -0.633, 13.507], [-6.484, 2.695, 13.505], [-9.861, 2.767, 13.506], [-13.211, 2.751, 13.509], [-11.526, 1.059, 13.516], [-6.523, -0.623, 13.54], [-3.088, 2.716, 13.54], [-1.31, 4.39, 13.536], [-8.316, 1.056, 13.537], [-9.874, -0.678, 13.569], [-13.199, -0.653, 13.566], [-4.739, 4.386, 13.541], [-8.158, 4.401, 13.528], [-4.878, 1.055, 13.542], [-1.44, 1.073, 13.528], [-11.541, -2.257, 13.516], [-1.442, 6.049, 14.475], [-8.168, 2.714, 14.475], [-11.536, 2.712, 14.481], [-4.794, 2.73, 14.468], [-4.816, -0.602, 14.468], [-1.428, 2.755, 14.495], [-8.18, -0.582, 14.498], [-11.536, -0.573, 14.504], [-3.111, -0.606, 15.671], [-6.496, 2.723, 15.665], [-9.854, 2.705, 15.657], [-13.214, 2.71, 15.657], [-1.442, 4.409, 15.666], [-11.537, 1.078, 15.663], [-11.534, -2.263, 15.627], [-1.448, 1.07, 15.636], [-8.163, 1.073, 15.666], [-8.166, 4.397, 15.638], [-6.499, -0.582, 15.682], [-4.79, 4.401, 15.654], [-4.81, 1.07, 15.653], [-3.113, 2.75, 15.685], [-13.214, -0.564, 15.683], [-9.855, -0.565, 15.685], [-3.123, 1.071, 16.857], [-6.484, 1.07, 16.882], [-9.849, 1.072, 16.898], [-13.221, 1.074, 16.899], [-3.124, 4.404, 16.875], [-6.485, 4.401, 16.865], [-9.849, -2.261, 16.869], [-13.221, -2.26, 16.87], [-3.124, 2.737, 17.819], [-6.471, 2.736, 17.817], [-9.852, 2.738, 17.813], [-13.222, 2.739, 17.818], [-3.127, -0.593, 17.814], [-6.473, -0.595, 17.816], [-9.853, -0.595, 17.815], [-13.223, -0.595, 17.818], [-1.444, 1.072, 17.803], [-4.796, 1.07, 17.813], [-8.161, 1.069, 17.822], [-11.537, 1.07, 17.823], [-1.447, 4.403, 17.822], [-4.801, 4.403, 17.814], [-8.164, 4.403, 17.804], [-11.536, -2.259, 17.798], [-3.116, 1.07, 19.062], [-6.467, 1.068, 19.06], [-9.854, 1.069, 19.054], [-13.225, 1.069, 19.056], [-3.128, 4.404, 19.064], [-6.478, 4.406, 19.058], [-9.855, -2.258, 19.051], [-13.222, -2.256, 19.052], [-1.443, 2.733, 19.333], [-4.793, 2.735, 19.328], [-8.161, 2.737, 19.339], [-11.536, 2.739, 19.339], [-1.454, 6.07, 19.332], [-4.804, -0.594, 19.33], [-8.164, -0.598, 19.343], [-11.534, -0.597, 19.341], [-1.447, 1.071, 20.578], [-4.794, 1.068, 20.578], [-8.164, 1.069, 20.576], [-11.537, 1.069, 20.581], [-1.45, 4.402, 20.577], [-4.797, 4.402, 20.573], [-8.163, 4.402, 20.574], [-11.536, -2.258, 20.579], [-3.12, 2.735, 20.578], [-6.474, 2.736, 20.569], [-9.851, 2.737, 20.571], [-13.225, 2.738, 20.573], [-3.125, -0.595, 20.58], [-6.478, -0.597, 20.59], [-9.851, -0.596, 20.595], [-13.221, -0.596, 20.589], [-1.438, 2.737, 21.527], [-4.798, 2.734, 21.514], [-8.165, 2.734, 21.491], [-11.538, 2.736, 21.499], [-1.439, 6.068, 21.513], [-4.8, -0.595, 21.536], [-8.165, -0.595, 21.52], [-11.537, -0.593, 21.528]]}}, {"contact_face": "(001)", "contact_strains_percent": [-0.6, -4.3], "area_angstrom2": 64.1, "formula": "B24Be84Si80", "electron_barrier_eV": 0.33, "hole_barrier_eV": 0.79, "interface_energy_J_per_m2": 1.21, "k_mesh": [4, 4, 1], "largest_force_eV_per_angstrom": 0.025, "relaxation_settled": true, "thickest_mixed_layer_angstrom": 0.0, "contact_atoms": 108, "contact_atoms_over_3.6_angstrom_from_the_semiconductors": 72, "structure_from_the_learned_potential": {"lattice_angstrom": [[0.0, 6.662, 0.0], [-9.616, -3.331, 0.0], [3.549, 0.523, 38.485]], "species": ["Be", "Be", "Be", "Be", "Be", "Be", "Be", "Be", "Be", "Be", "Be", "Be", "B", "B", "B", "B", "B", "B", "Be", "Be", "Be", "Be", "Be", "Be", "Be", "Be", "Be", "Be", "Be", "Be", "Si", "Si", "Si", "Si", "Si", "Si", "Si", "Si", "Si", "Si", "Si", "Si", "Si", "Si", "Si", "Si", "Si", "Si", "Si", "Si", "Si", "Si", "Si", "Si", "Si", "Si", "Si", "Si", "Si", "Si", "Si", "Si", "Si", "Si", "Si", "Si", "Si", "Si", "Si", "Si", "Si", "Si", "Si", "Si", "Si", "Si", "Si", "Si", "Si", "Si", "Si", "Si", "Si", "Si", "Si", "Si", "Si", "Si", "Si", "Si", "Si", "Si", "Si", "Si", "Si", "Si", "Si", "Si", "Si", "Si", "Si", "Si", "Si", "Si", "Si", "Si", "Si", "Si", "Si", "Si", "Be", "Be", "Be", "Be", "Be", "Be", "Be", "Be", "Be", "Be", "Be", "Be", "B", "B", "B", "B", "B", "B", "Be", "Be", "Be", "Be", "Be", "Be", "Be", "Be", "Be", "Be", "Be", "Be", "B", "B", "B", "B", "B", "B", "Be", "Be", "Be", "Be", "Be", "Be", "Be", "Be", "Be", "Be", "Be", "Be", "Be", "Be", "Be", "Be", "Be", "Be", "Be", "Be", "Be", "Be", "Be", "Be", "Be", "Be", "Be", "Be", "Be", "Be", "Be", "Be", "Be", "Be", "Be", "Be", "B", "B", "B", "B", "B", "B"], "cartesian_positions_angstrom": [[-9.539, 0.587, -15.699], [-7.976, -1.091, -15.708], [-4.695, -1.089, -15.696], [-1.488, 2.241, -15.704], [-4.766, 2.242, -15.693], [-6.329, 0.51, -15.691], [-3.134, 3.846, -15.685], [-1.571, 5.571, -15.676], [-7.893, 2.24, -15.675], [-9.54, -2.766, -15.675], [-3.13, 0.636, -15.67], [-6.332, 3.973, -15.669], [-7.935, 0.55, -14.541], [-1.527, 3.884, -14.538], [-4.732, 0.577, -14.504], [-4.73, 3.914, -14.502], [-1.528, 0.604, -14.499], [-7.936, -2.724, -14.503], [-5.058, -1.078, -13.594], [-4.416, 2.253, -13.594], [-9.539, 0.303, -13.575], [-8.214, 2.234, -13.566], [-6.368, 0.93, -13.575], [-1.252, 5.568, -13.56], [-3.094, 4.253, -13.556], [-7.668, -1.071, -13.532], [-9.539, -2.462, -13.519], [-1.765, 2.262, -13.526], [-3.114, 0.286, -13.495], [-6.353, 3.619, -13.498], [-9.608, -1.092, -11.52], [-5.842, -1.148, -11.471], [-3.755, 2.186, -11.453], [-1.997, 5.526, -11.44], [-7.601, 2.198, -11.424], [-9.607, 3.306, -10.691], [-3.89, -0.018, -10.608], [-5.706, 3.315, -10.598], [-7.698, -0.008, -10.599], [-1.901, 3.323, -10.59], [-9.611, -3.314, -8.289], [-3.856, -0.0, -8.242], [-5.752, 3.338, -8.236], [-7.695, -0.003, -8.238], [-1.906, 3.324, -8.231], [-1.918, 1.102, -7.466], [-9.61, 1.127, -7.469], [-7.691, -2.223, -7.464], [-5.77, 1.114, -7.46], [-3.832, 4.442, -7.457], [-7.693, -2.221, -5.104], [-3.846, 4.442, -5.104], [-5.77, 1.11, -5.104], [0.0, 4.442, -5.104], [-1.923, 1.11, -5.104], [-5.77, -1.11, -4.318], [-1.923, 5.552, -4.318], [-3.846, 2.221, -4.318], [-7.693, 2.221, -4.318], [0.0, 2.221, -4.318], [-5.77, -1.11, -1.963], [-1.923, 5.552, -1.963], [-3.846, 2.221, -1.963], [-7.693, 2.221, -1.963], [0.0, 2.221, -1.963], [-3.846, 0.0, -1.178], [0.0, 6.662, -1.178], [-1.923, 3.331, -1.178], [-5.77, 3.331, -1.178], [-7.693, 0.0, -1.178], [-3.846, 0.0, 1.178], [0.0, 6.662, 1.178], [-1.923, 3.331, 1.178], [-5.77, 3.331, 1.178], [-7.693, 0.0, 1.178], [-1.923, 1.11, 1.963], [-7.693, -2.221, 1.963], [0.0, 4.442, 1.963], [-3.846, 4.442, 1.963], [-5.77, 1.11, 1.963], [-1.923, 1.11, 4.318], [-7.693, -2.221, 4.318], [0.0, 4.442, 4.318], [-3.846, 4.442, 4.318], [-5.77, 1.11, 4.318], [0.0, 2.221, 5.104], [-5.77, -1.11, 5.104], [-7.693, 2.221, 5.104], [-1.923, 5.552, 5.104], [-3.846, 2.221, 5.104], [-1.921, 5.545, 7.457], [-3.86, 2.216, 7.461], [-5.78, -1.108, 7.462], [-9.625, -1.111, 7.465], [-7.695, 2.199, 7.469], [-9.611, 3.329, 8.231], [-3.841, -0.01, 8.233], [-5.784, 3.337, 8.238], [-1.944, 3.327, 8.245], [-7.705, -0.022, 8.282], [-9.616, -3.324, 10.591], [-3.809, 0.013, 10.593], [-5.795, 3.338, 10.602], [-1.984, 3.346, 10.613], [-7.704, 0.02, 10.679], [-5.709, 1.128, 11.419], [-0.089, 4.465, 11.444], [-1.861, 1.136, 11.445], [-3.936, 4.477, 11.476], [-7.707, -2.238, 11.519], [-1.162, 3.081, 13.507], [-4.407, -0.253, 13.512], [-7.59, -0.856, 13.522], [-9.424, -2.246, 13.532], [-5.702, 4.418, 13.539], [-1.149, 5.771, 13.551], [-8.92, 1.111, 13.562], [-4.411, 2.421, 13.583], [-6.264, 1.116, 13.57], [-7.589, 3.049, 13.584], [-2.471, 1.099, 13.596], [-3.114, 4.428, 13.6], [-9.194, -0.59, 14.504], [-2.782, -0.567, 14.507], [-5.988, -0.595, 14.509], [-2.779, 2.774, 14.512], [-9.196, 2.789, 14.541], [-5.983, 2.795, 14.546], [-4.385, -0.63, 15.678], [-1.181, 2.711, 15.676], [-7.59, -0.554, 15.68], [-1.185, 6.155, 15.69], [-9.238, 1.102, 15.681], [-5.944, 1.1, 15.681], [-4.38, 2.835, 15.698], [-2.816, 1.103, 15.697], [-9.156, -2.23, 15.708], [-2.746, 4.435, 15.703], [-6.028, 4.433, 15.712], [-7.59, 2.754, 15.704], [-7.591, -2.229, 16.937], [-1.181, 1.102, 16.92], [-4.383, 1.1, 16.906], [-7.59, 1.096, 16.889], [-1.179, 4.432, 16.91], [-4.383, 4.434, 16.928], [-7.587, -0.56, 17.841], [-1.18, 2.766, 17.837], [-4.382, 2.768, 17.839], [-7.591, 2.761, 17.839], [-1.176, 6.099, 17.84], [-4.384, -0.565, 17.843], [-5.987, 4.432, 17.854], [-9.195, -2.228, 17.851], [-2.788, 1.099, 17.841], [-5.987, 1.1, 17.829], [-9.192, 1.098, 17.829], [-2.776, 4.433, 17.844], [-7.592, -2.233, 19.117], [-1.184, 1.104, 19.117], [-4.388, 1.106, 19.118], [-7.59, 1.105, 19.117], [-1.174, 4.432, 19.117], [-4.38, 4.429, 19.119], [-5.988, -0.561, 19.371], [-9.198, -0.561, 19.369], [-2.786, 2.766, 19.372], [-5.987, 2.763, 19.372], [-9.189, 2.763, 19.37], [-2.777, -0.566, 19.37], [-5.989, 4.427, 20.645], [-9.191, -2.23, 20.646], [-2.783, 1.099, 20.646], [-5.986, 1.105, 20.649], [-9.194, 1.098, 20.65], [-2.78, 4.431, 20.65], [-7.593, -0.567, 20.636], [-1.186, 2.763, 20.648], [-4.385, 2.767, 20.661], [-7.592, 2.765, 20.66], [-1.174, 6.097, 20.646], [-4.384, -0.569, 20.635], [-5.989, -0.568, 21.552], [-9.196, -0.568, 21.569], [-2.782, 2.765, 21.584], [-5.989, 2.769, 21.601], [-9.194, 2.766, 21.581], [-2.781, -0.568, 21.564]]}, "structure_relaxed_in_r2scan": {"lattice_angstrom": [[0.0, 6.662, 0.0], [-9.616, -3.331, 0.0], [3.554, 0.528, 38.503]], "species": ["Be", "Be", "Be", "Be", "Be", "Be", "Be", "Be", "Be", "Be", "Be", "Be", "B", "B", "B", "B", "B", "B", "Be", "Be", "Be", "Be", "Be", "Be", "Be", "Be", "Be", "Be", "Be", "Be", "Si", "Si", "Si", "Si", "Si", "Si", "Si", "Si", "Si", "Si", "Si", "Si", "Si", "Si", "Si", "Si", "Si", "Si", "Si", "Si", "Si", "Si", "Si", "Si", "Si", "Si", "Si", "Si", "Si", "Si", "Si", "Si", "Si", "Si", "Si", "Si", "Si", "Si", "Si", "Si", "Si", "Si", "Si", "Si", "Si", "Si", "Si", "Si", "Si", "Si", "Si", "Si", "Si", "Si", "Si", "Si", "Si", "Si", "Si", "Si", "Si", "Si", "Si", "Si", "Si", "Si", "Si", "Si", "Si", "Si", "Si", "Si", "Si", "Si", "Si", "Si", "Si", "Si", "Si", "Si", "Be", "Be", "Be", "Be", "Be", "Be", "Be", "Be", "Be", "Be", "Be", "Be", "B", "B", "B", "B", "B", "B", "Be", "Be", "Be", "Be", "Be", "Be", "Be", "Be", "Be", "Be", "Be", "Be", "B", "B", "B", "B", "B", "B", "Be", "Be", "Be", "Be", "Be", "Be", "Be", "Be", "Be", "Be", "Be", "Be", "Be", "Be", "Be", "Be", "Be", "Be", "Be", "Be", "Be", "Be", "Be", "Be", "Be", "Be", "Be", "Be", "Be", "Be", "Be", "Be", "Be", "Be", "Be", "Be", "B", "B", "B", "B", "B", "B"], "cartesian_positions_angstrom": [[-9.539, 0.569, -15.697], [-7.96, -1.098, -15.704], [-4.712, -1.092, -15.699], [-1.504, 2.236, -15.705], [-4.75, 2.244, -15.692], [-6.332, 0.524, -15.702], [-3.128, 3.863, -15.697], [-1.566, 5.572, -15.66], [-7.898, 2.241, -15.658], [-9.541, -2.75, -15.68], [-3.127, 0.616, -15.687], [-6.333, 3.953, -15.677], [-7.94, 0.545, -14.542], [-1.521, 3.878, -14.541], [-4.734, 0.577, -14.495], [-4.726, 3.916, -14.492], [-1.524, 0.601, -14.514], [-7.938, -2.729, -14.514], [-4.984, -1.075, -13.594], [-4.5, 2.251, -13.587], [-9.536, 0.469, -13.575], [-8.153, 2.233, -13.552], [-6.383, 0.808, -13.588], [-1.299, 5.566, -13.553], [-3.078, 4.147, -13.576], [-7.824, -1.078, -13.562], [-9.536, -2.622, -13.536], [-1.595, 2.254, -13.565], [-3.102, 0.394, -13.532], [-6.361, 3.73, -13.524], [-9.607, -1.129, -11.548], [-5.853, -1.166, -11.472], [-3.776, 2.17, -11.446], [-1.957, 5.512, -11.415], [-7.664, 2.186, -11.393], [-9.614, 3.293, -10.608], [-3.876, -0.053, -10.613], [-5.745, 3.278, -10.593], [-7.713, -0.026, -10.6], [-1.9, 3.298, -10.602], [-9.62, -3.29, -8.243], [-3.866, 0.006, -8.249], [-5.75, 3.345, -8.235], [-7.705, -0.003, -8.244], [-1.906, 3.33, -8.244], [-1.933, 1.113, -7.458], [-9.614, 1.134, -7.467], [-7.686, -2.218, -7.455], [-5.78, 1.115, -7.464], [-3.831, 4.447, -7.46], [-7.693, -2.221, -5.104], [-3.846, 4.442, -5.104], [-5.77, 1.11, -5.104], [0.0, 4.442, -5.104], [-1.923, 1.11, -5.104], [-5.77, -1.11, -4.318], [-1.923, 5.552, -4.318], [-3.846, 2.221, -4.318], [-7.693, 2.221, -4.318], [0.0, 2.221, -4.318], [-5.77, -1.11, -1.963], [-1.923, 5.552, -1.963], [-3.846, 2.221, -1.963], [-7.693, 2.221, -1.963], [0.0, 2.221, -1.963], [-3.846, 0.0, -1.178], [0.0, 6.662, -1.178], [-1.923, 3.331, -1.178], [-5.77, 3.331, -1.178], [-7.693, 0.0, -1.178], [-3.846, 0.0, 1.178], [0.0, 6.662, 1.178], [-1.923, 3.331, 1.178], [-5.77, 3.331, 1.178], [-7.693, 0.0, 1.178], [-1.923, 1.11, 1.963], [-7.693, -2.221, 1.963], [0.0, 4.442, 1.963], [-3.846, 4.442, 1.963], [-5.77, 1.11, 1.963], [-1.923, 1.11, 4.318], [-7.693, -2.221, 4.318], [0.0, 4.442, 4.318], [-3.846, 4.442, 4.318], [-5.77, 1.11, 4.318], [0.0, 2.221, 5.104], [-5.77, -1.11, 5.104], [-7.693, 2.221, 5.104], [-1.923, 5.552, 5.104], [-3.846, 2.221, 5.104], [-1.913, 5.549, 7.459], [-3.86, 2.218, 7.464], [-5.769, -1.111, 7.455], [-9.632, -1.113, 7.457], [-7.694, 2.2, 7.467], [-9.602, 3.332, 8.245], [-3.83, -0.013, 8.234], [-5.783, 3.338, 8.243], [-1.945, 3.329, 8.247], [-7.704, -0.038, 8.241], [-9.596, -3.294, 10.604], [-3.827, 0.056, 10.591], [-5.792, 3.359, 10.598], [-1.957, 3.388, 10.612], [-7.694, 0.042, 10.604], [-5.745, 1.148, 11.388], [-0.036, 4.485, 11.419], [-1.854, 1.166, 11.444], [-3.928, 4.501, 11.472], [-7.68, -2.196, 11.546], [-1.156, 2.938, 13.529], [-4.415, -0.375, 13.528], [-7.586, -0.7, 13.537], [-9.25, -2.246, 13.564], [-5.857, 4.417, 13.559], [-1.131, 5.878, 13.573], [-8.97, 1.106, 13.554], [-4.428, 2.513, 13.59], [-6.197, 1.107, 13.55], [-7.581, 2.872, 13.575], [-2.568, 1.086, 13.584], [-3.05, 4.418, 13.597], [-9.19, -0.591, 14.512], [-2.777, -0.575, 14.492], [-5.987, -0.596, 14.516], [-2.785, 2.764, 14.497], [-9.186, 2.792, 14.539], [-5.987, 2.794, 14.541], [-4.382, -0.613, 15.68], [-1.178, 2.724, 15.682], [-7.585, -0.573, 15.678], [-1.177, 6.138, 15.7], [-9.233, 1.099, 15.66], [-5.948, 1.098, 15.657], [-4.382, 2.814, 15.7], [-2.794, 1.098, 15.69], [-9.173, -2.226, 15.704], [-2.756, 4.429, 15.697], [-6.011, 4.436, 15.702], [-7.586, 2.771, 15.695], [-7.589, -2.228, 16.93], [-1.183, 1.101, 16.9], [-4.377, 1.1, 16.892], [-7.586, 1.099, 16.887], [-1.182, 4.432, 16.892], [-4.379, 4.434, 16.908], [-7.594, -0.559, 17.842], [-1.179, 2.765, 17.842], [-4.375, 2.768, 17.836], [-7.594, 2.761, 17.839], [-1.178, 6.099, 17.848], [-4.378, -0.563, 17.84], [-5.982, 4.43, 17.853], [-9.198, -2.229, 17.853], [-2.781, 1.1, 17.846], [-5.982, 1.104, 17.828], [-9.196, 1.101, 17.827], [-2.774, 4.434, 17.849], [-7.594, -2.233, 19.117], [-1.18, 1.104, 19.128], [-4.385, 1.107, 19.126], [-7.595, 1.105, 19.118], [-1.169, 4.431, 19.126], [-4.376, 4.428, 19.125], [-5.982, -0.56, 19.386], [-9.201, -0.561, 19.376], [-2.784, 2.768, 19.378], [-5.978, 2.763, 19.384], [-9.19, 2.761, 19.374], [-2.777, -0.565, 19.377], [-5.982, 4.427, 20.662], [-9.196, -2.231, 20.66], [-2.78, 1.101, 20.656], [-5.983, 1.107, 20.665], [-9.197, 1.1, 20.665], [-2.778, 4.434, 20.661], [-7.594, -0.563, 20.649], [-1.181, 2.765, 20.657], [-4.377, 2.768, 20.677], [-7.593, 2.764, 20.673], [-1.174, 6.1, 20.651], [-4.377, -0.566, 20.65], [-5.987, -0.566, 21.572], [-9.194, -0.566, 21.6], [-2.774, 2.768, 21.611], [-5.987, 2.77, 21.617], [-9.195, 2.769, 21.609], [-2.775, -0.565, 21.596]]}}], "run_times": ["structure search with the learned potential PET-MAD, 4 runs (188 to 283 atoms): 1,409 to 3,042 s each on 16 vCPUs (AMD EPYC, Intel Xeon).", "r²SCAN relaxation in our DFT code, 2 runs (188 to 256 atoms): 150 to 257 s each on 16 vCPUs (AMD EPYC, Intel Xeon).", "r²SCAN single point in our DFT code (256 atoms): 718 s on 16 vCPUs (Intel Xeon).", "r²SCAN single point in our DFT code (188 atoms): 141 s on 16 vCPUs (Intel Xeon)."]}